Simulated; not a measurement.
{"formula": "LuYO3", "space_group": "Pnma", "property": "electric field gradients and quadrupole couplings", "method": {"name": "r²SCAN", "program": "dft", "known_error": "In our tests on 74 crystals, 83 quadrupole couplings of various elements lay typically 10% from the measured ones, and within 25% four times in five, though small ones can be far off."}, "notes": ["The gradients are for atoms at rest. Vzz is the tensor's principal value of largest size. A coupling is the size of eQVzz/h, for the isotope's tabulated quadrupole moment Q (Stone, IAEA, INDC(NDS)-0833, 2021). A site's number counts its element's sites in the structure's order.", "Spin–orbit coupling is left out, which can move the gradients at and beside Lu. In our tests it moved some heavy elements' by next to nothing, and Bi's in Bi₂Se₃ by over half.", "The remaining notes are on the crystal's structure and ground state.", "The gap in r²SCAN is typically 20 to 30% too narrow, by our tests."], "caution": "The crystal's structure or ground state is in some doubt; see the notes after the results.", "structure": {"cell": {"a": 5.854, "b": 8.254, "c": 5.576}, "sites": [["Lu", "4a", 0, 0, 0], ["Y", "4c", 0.0571, 0.25, 0.4789], ["O", "4c", 0.4251, 0.25, 0.6464], ["O", "8d", 0.1904, 0.578, 0.6867]], "relaxed_in": "r²SCAN", "starting_structure": "a calculated one from the Alexandria database"}, "values": {"sites": {"Lu": {"Vzz_1e21_V_per_m2": 15.0, "asymmetry": 0.49, "isotope": "175Lu", "quadrupole_coupling_size_MHz": 1262, "highest_NQR_line_MHz": 264}, "Y": {"Vzz_1e21_V_per_m2": -11.4, "asymmetry": 0.76}, "O1": {"Vzz_1e21_V_per_m2": -0.99, "asymmetry": 0.12, "Vzz_axis": "at 69° to its shortest bond (to Y)", "isotope": "17O", "quadrupole_coupling_size_MHz": 0.61, "highest_NQR_line_MHz": 0.183}, "O2": {"Vzz_1e21_V_per_m2": 2.68, "asymmetry": 0.26, "Vzz_axis": "at 85° to its shortest bond (to Lu)", "isotope": "17O", "quadrupole_coupling_size_MHz": 1.66, "highest_NQR_line_MHz": 0.491}}}, "ground_state": {"method": "r²SCAN", "program": "dft", "energy_above_hull_meV_per_atom": 74, "magnetic_order": "none"}, "notes_on_the_results": {"notes": ["By Löwdin's projections, O1's p orbital along the axis of Vzz holds 1.70 electrons, and the two across it 1.66 each on average; O2's p orbital along the axis of Vzz holds 1.65 electrons, and the two across it 1.68 each on average. These counts move charge from anions to cations, so they compare only between sites with like neighbours, and to about 0.03 electron. In our tests an imbalance of under 0.2 electron followed the gradient poorly.", "The remaining notes are on the crystal's structure and ground state.", "Another structure of this formula, one built by analogy with a form of TmYO₃, in space group C2, lies 72 meV per atom below the crystal."]}, "run_times": {"this_property": ["r²SCAN single point with electric field gradients (20 atoms, 150 k-points): 27 s on 4 vCPUs (AMD EPYC).", "r²SCAN single point (20 atoms, 150 k-points): 24 s on 4 vCPUs (AMD EPYC).", "Together these used 3.4 vCPU-minutes."]}}